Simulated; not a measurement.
{"property": "core-level binding energies and their shifts (XPS)", "surface": "bare Ru(0001)", "species": "MeCHO (acetaldehyde), adsorbed whole. 1 of its C is bonded to 2 Ru of the surface; its O is bonded to 2 Ru of the surface; 1 of its H is bonded to 1 Ru of the surface.", "structure_from": "r²SCAN+rVV10 in our DFT code relaxed it, after a search with a learned potential. It's the lowest structure found in which the adsorbate stays whole, but the search also met a lower product of a reaction. In that functional it lies at -1.44 eV from the clean slab and the free adsorbate.", "series": ["Core levels after adsorption of aldehydes and ketones on bare Ru(0001), changing the groups on the carbonyl", "Core levels after adsorption of MeCHO on the close-packed faces of bare metals, changing the metal", "Core levels after adsorption of MeCHO on the metals, nitrides and oxides that meet in selective deposition, changing the surface", "Core levels after adsorption of MeCHO on Ru(0001), changing how the surface is ended"], "slab": "The slab was cut from the bulk crystal, with 4 atomic layers. The lowest 2 are held at the bulk's places. Here its cell has 64 Ru, 2 C, O and 4 H in all, on 1.01 nm², which makes 0.99 of the added species per nm².", "definition": "A binding energy is the energy that takes one electron out of that atom's core shell, with the other electrons relaxed and the nuclei held, as in the main line of an X-ray photoelectron spectrum (XPS). It counts from the Fermi level. For a shift from a gas, the clean face's work function is added. A shift is this line less the other, so that a positive one is a higher binding energy. Its initial-state part is the change in the depth of the shell's Kohn–Sham level without a hole, and its final-state part is the rest, which is negative where the hole is better screened. Satellites, multiplets and vibrations are left out.", "method": "Plane-wave PAW DFT in VASP 6.6.1, in r²SCAN, RPBE and PBEsol, all on that one structure, with a cutoff of 450 eV, real-space projectors, Gaussian smearing of 0.15 eV, a shifted 3×3 mesh, and the Coulomb kernel cut off across the vacuum. The PAW files are Ru, C, O and H. Each energy is the difference of two self-consistent total energies, with and without the hole (ΔSCF). The hole is spherical and has no spin, and the rest of the core is frozen. The runs have no spin. The electron goes to the Fermi level. Our own classical correction, for a charge and its mirror image with the calculated dipole, takes out the repulsion of the hole's periodic images. Charges are Bader's, from critic2, and count the hole's own. They're only a rough guide to a shift, since a hole makes its atom's basin swell, and the border between two atoms of one element moves easily. So a species' gain of Bader electrons overstates what the hole draws from the slab, most of all where its atom is bonded to the surface. A bond here is a distance within about 0.4 Å of the sum of two covalent radii.", "scale": "The calculation gives only differences, so each functional is made to match one measured line of each element, which no shift depends on: O 1s at 539.9 eV in H2O gas (as given by Ozaki et al., 2016); C 1s at 290.84 eV in CH4 gas (as given by Wang and Chong, 2025); Ru 3d5/2 at 280 eV from the Fermi level in ruthenium (as given by the X-Ray Data Booklet).", "known_errors": "Our lab check was on faces of metals, clean and with atoms or small molecules. r²SCAN missed 19 measured shifts of the substrate's own top atoms by 0.07 eV on average, or 20% of their mean size (RPBE by 0.06 eV and PBEsol by 0.06 eV), and by 0.1 at most, and had the right sign in 15 of the 15 of 0.2 eV or more. It missed 34 binding energies by 0.20 eV on average, or 0.05% (RPBE by 0.26 eV and PBEsol by 0.27 eV), and by 0.7 at most. In a change of those from one species or surface to another it missed by 0.29 eV, or 23% of the changes' mean size. That met our own marks. On the molecules by which we chose the PAW files, r²SCAN's shifts differed on average from those of all-electron PySCF, whose whole core relaxes, by 0.03 eV for O (2%; 8 molecules; 0.05 eV in the final-state part alone), 0.05 eV for C (1%; 10 molecules; 0.03 eV in the final-state part alone) and 0.34 eV for Ru (5%; 3 molecules; 0.07 eV in the final-state part alone). In tests on Al, Cu or Ru, a line moved by 0.02 eV on average and 0.07 at most with the holes twice as far apart, at the same coverage (6 holes, in PBEsol); by 0.01 eV on average and 0.02 at most with a finer k-mesh (6 holes, in PBEsol); by 0.04 eV on average and 0.14 at most with a cutoff of 600 eV and exact projectors (6 holes, in r²SCAN). At the top of a tall species the holes' distance moved one by 0.11 eV. No thicker slab of a metal was tested. No shift of a surface species from a free molecule was checked against measurements, and such a one also has the error of the face's vacuum level. The lines are for this coverage, and include the field of the species in the other cells. In three PBEsol tests outside metals, a quarter of the coverage moved a line by 0.14 to 0.37 eV, or 14 to 27% of the species' change to the vacuum level. A line also depends on its structure: bonds 0.02 Å shorter moved one molecule's Hf 4f by 0.22 eV.", "substrate": {"about": "Its own lines are of a hole in a supercell of 96 atoms of the bulk crystal, at the slab's calculated lattice. The scales' crystals have lattices of their own, so even a pure metal's line can differ a little from the one that sets its scale.", "binding_energy_eV": {"Ru 3d5/2": {"r²SCAN": 279.99, "RPBE": 280.0, "PBEsol": 279.99}}, "clean_face's_work_function_eV": {"r²SCAN": 5.05, "RPBE": 4.87, "PBEsol": 5.17}, "work_function_with_the_species_in_r²SCAN_eV": 4.57}, "lines": [{"line": "O 1s", "atom": "O1", "which_is": "O in MeCHO, bonded to C, and to 2 Ru of the surface", "atoms_like_it_with_itself": 1, "bond_lengths_ang": {"C": [1.35], "surface Ru": [2.14, 2.24]}, "height_over_the_clean_face's_outermost_heavy_atom_ang": 1.8, "binding_energy_eV": {"r²SCAN": 530.92, "RPBE": 530.97, "PBEsol": 531.15}, "shifts": [{"from": "free MeCHO's O bonded to C", "eV": {"r²SCAN": -2.48, "RPBE": -2.59, "PBEsol": -2.24}, "initial-state_part_in_r²SCAN_eV": 2.0, "final-state_part_in_r²SCAN_eV": -4.48}], "in_r²SCAN": {"bader_charge_without_and_with_the_hole_e": [-1.05, -0.72], "species'_gain_of_bader_electrons_with_the_hole": 0.76, "correction_for_the_hole's_images_already_included_eV": 0.0}}, {"line": "C 1s", "atom": "C2", "which_is": "C in MeCHO, bonded to H, O and C, and to 2 Ru of the surface", "atoms_like_it_with_itself": 1, "bond_lengths_ang": {"H": [1.21], "O": [1.35], "C": [1.51], "surface Ru": [2.18, 2.23]}, "height_over_the_clean_face's_outermost_heavy_atom_ang": 1.8, "binding_energy_eV": {"r²SCAN": 285.6, "RPBE": 285.61, "PBEsol": 285.75}, "shifts": [{"from": "free MeCHO's C bonded to H, O and C", "eV": {"r²SCAN": -3.41, "RPBE": -3.39, "PBEsol": -3.1}, "initial-state_part_in_r²SCAN_eV": 1.16, "final-state_part_in_r²SCAN_eV": -4.57}], "in_r²SCAN": {"bader_charge_without_and_with_the_hole_e": [0.41, -0.48], "species'_gain_of_bader_electrons_with_the_hole": 0.9, "correction_for_the_hole's_images_already_included_eV": 0.0}}, {"line": "C 1s", "atom": "C3", "which_is": "C in MeCHO, bonded to 3 H and C", "atoms_like_it_with_itself": 1, "bond_lengths_ang": {"H": [1.09, 1.09, 1.1], "C": [1.51]}, "height_over_the_clean_face's_outermost_heavy_atom_ang": 3.0, "binding_energy_eV": {"r²SCAN": 284.53, "RPBE": 284.56, "PBEsol": 284.49}, "shifts": [{"from": "free MeCHO's C bonded to 3 H and C", "eV": {"r²SCAN": -1.89, "RPBE": -1.99, "PBEsol": -1.81}, "initial-state_part_in_r²SCAN_eV": 0.69, "final-state_part_in_r²SCAN_eV": -2.58}], "in_r²SCAN": {"bader_charge_without_and_with_the_hole_e": [-0.02, -1.13], "species'_gain_of_bader_electrons_with_the_hole": 0.54, "correction_for_the_hole's_images_already_included_eV": -0.08}}, {"line": "Ru 3d5/2", "atom": "Ru4", "which_is": "surface Ru bonded to H and 9 Ru, and to C of the species", "atoms_like_it_with_itself": 1, "bond_lengths_ang": {"H": [1.81], "Ru": "2.60 to 2.74", "species C": [2.23]}, "height_over_the_clean_face's_outermost_heavy_atom_ang": 0.0, "binding_energy_eV": {"r²SCAN": 279.8, "RPBE": 279.8, "PBEsol": 279.81}, "shifts": [{"from": "the substrate's own line", "eV": {"r²SCAN": -0.2, "RPBE": -0.19, "PBEsol": -0.18}, "initial-state_part_in_r²SCAN_eV": -0.22, "final-state_part_in_r²SCAN_eV": 0.02}], "in_r²SCAN": {"bader_charge_without_and_with_the_hole_e": [0.03, -0.25], "correction_for_the_hole's_images_already_included_eV": 0.0}}, {"line": "Ru 3d5/2", "atom": "Ru5", "which_is": "surface Ru bonded to 9 Ru, and to C and O of the species", "atoms_like_it_with_itself": 1, "bond_lengths_ang": {"Ru": "2.63 to 2.77", "species C": [2.18], "species O": [2.24]}, "height_over_the_clean_face's_outermost_heavy_atom_ang": 0.1, "binding_energy_eV": {"r²SCAN": 279.78, "RPBE": 279.8, "PBEsol": 279.82}, "shifts": [{"from": "the substrate's own line", "eV": {"r²SCAN": -0.21, "RPBE": -0.2, "PBEsol": -0.18}, "initial-state_part_in_r²SCAN_eV": -0.15, "final-state_part_in_r²SCAN_eV": -0.06}], "in_r²SCAN": {"bader_charge_without_and_with_the_hole_e": [0.14, -0.15], "correction_for_the_hole's_images_already_included_eV": 0.0}}, {"line": "Ru 3d5/2", "atom": "Ru6", "which_is": "surface Ru bonded to 9 Ru, and to O of the species", "atoms_like_it_with_itself": 1, "bond_lengths_ang": {"Ru": "2.59 to 2.74", "species O": [2.14]}, "height_over_the_clean_face's_outermost_heavy_atom_ang": 0.0, "binding_energy_eV": {"r²SCAN": 279.82, "RPBE": 279.82, "PBEsol": 279.84}, "shifts": [{"from": "the substrate's own line", "eV": {"r²SCAN": -0.18, "RPBE": -0.17, "PBEsol": -0.15}, "initial-state_part_in_r²SCAN_eV": -0.11, "final-state_part_in_r²SCAN_eV": -0.07}], "in_r²SCAN": {"bader_charge_without_and_with_the_hole_e": [0.15, -0.14], "correction_for_the_hole's_images_already_included_eV": 0.0}}], "agreement_of_the_functionals": {"shifts_whose_sign_they_agree_on": 6, "shifts_whose_sign_they_disagree_on": 0, "their_mean_span": "0.15 eV, or 11% of the shifts' mean size"}, "clean_face's_top_atoms'_binding_energies_in_r²SCAN_eV": ["Ru bonded to 9 Ru, 0.0 Å deep: 279.65", "Ru bonded to 12 Ru, 2.0 Å deep: 280.16"], "structure": {"about": "In Å, with z along the outward normal. The atoms with lines are numbered, and the rest of the species and the slab's nearest atoms follow.", "cell_ang": [[10.788, 0.0, 0.0], [-5.394, 9.343, 0.0], [0.0, 0.0, 21.0]], "atoms": ["O1 0.00 0.00 0.00", "C2 -0.66 -1.18 0.03", "C3 -0.35 -2.06 1.21", "Ru4 -2.00 -1.32 -1.74", "Ru5 0.67 -1.30 -1.69", "Ru6 -0.62 1.05 -1.76", "H 0.73 -2.20 1.31", "H -0.82 -3.04 1.09", "H -0.73 -1.60 2.13", "H -1.86 -1.02 0.03", "Ru 0.71 1.82 -3.84", "Ru -1.98 -2.86 -3.84", "Ru -1.97 1.82 -3.84", "Ru -3.33 -0.52 -3.85", "Ru -0.62 -0.52 -3.85", "Ru 0.72 -2.84 -3.83", "Ru 2.07 -0.52 -3.86", "Ru 0.72 3.40 -1.80", "Ru -4.70 -1.29 -1.79", "Ru -3.35 -3.65 -1.79", "Ru -1.98 3.38 -1.79", "Ru 2.10 1.07 -1.81", "Ru -0.64 -3.67 -1.80", "Ru 2.08 -3.63 -1.79", "Ru -3.36 1.06 -1.80", "Ru 3.42 -1.30 -1.80"]}, "run_times": ["the ground state of a slab in VASP, in PBEsol and then RPBE and then r²SCAN (71 atoms): 1,043 s on 16 vCPUs (AMD EPYC).", "a core hole of a slab in VASP, in PBEsol and then RPBE and then r²SCAN, 6 runs (71 atoms): 1,232 to 2,170 s each on 16 vCPUs (AMD EPYC, Intel Xeon)."]}